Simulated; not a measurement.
{"formula": "C8H19AlCl2N2", "space_group": "P2_1", "property": "band gap", "method": {"name": "HSE06, without phonons or spin–orbit coupling, but for the values that name the coupling", "program": "dft", "known_error": "In our tests on crystals of molecules or rare-gas atoms, HSE06's gap was 2 to 4.6 eV narrower than our G₀W₀'s and 3.8 narrower than one measured band gap, though 0.3 above one edge of absorption."}, "notes": ["Coordinates of k are in the reciprocal axes of the conventional cell."], "values": {"band_gap_eV": 5.38, "gap_type": "indirect", "valence_top_at": "zone-boundary point k = (0.5, 0, −0.5)", "conduction_bottom_at": "Γ", "least_direct_gap_eV": 5.46, "least_direct_gap_at": "Γ", "band_gap_with_spin_orbit_eV": 5.38}, "structure": {"cell": {"a": 7.052, "b": 9.007, "c": 9.906, "beta": 108.39}, "sites": [["N", "2a", 0.0734, 0, 0.275], ["N", "2a", 0.2115, 0.3309, 0.9061], ["H", "2a", 0.0824, 0.2409, 0.4613], ["H", "2a", 0.0966, 0.9803, 0.5593], ["H", "2a", 0.15, 0.6626, 0.736], ["H", "2a", 0.1808, 0.4967, 0.6509], ["H", "2a", 0.192, 0.2819, 0.328], ["H", "2a", 0.2134, 0.2547, 0.7044], ["H", "2a", 0.2381, 0.5549, 0.9653], ["H", "2a", 0.2417, 0.1145, 0.8345], ["H", "2a", 0.2481, 0.1802, 0.0747], ["H", "2a", 0.2594, 0.3705, 0.1238], ["H", "2a", 0.2565, 0.8469, 0.5193], ["H", "2a", 0.3447, 0.2589, 0.5068], ["H", "2a", 0.359, 1.0029, 0.6266], ["H", "2a", 0.4236, 0.4923, 0.8914], ["H", "2a", 0.4455, 0.2361, 0.8434], ["H", "2a", 0.4654, 0.2877, 0.084], ["H", "2a", 0.4407, 0.0992, 0.2845], ["H", "2a", 0.4466, 0.9124, 0.3425], ["H", "2a", 0.4427, 0.5532, 0.5344], ["Al", "2a", 0.0825, 0.8439, 0.1642], ["C", "2a", 0.1305, 0.5418, 0.7374], ["C", "2a", 0.2111, 0.2185, 0.4254], ["C", "2a", 0.2361, 0.9654, 0.5346], ["C", "2a", 0.2329, 0.0526, 0.4003], ["C", "2a", 0.2648, 0.4875, 0.8814], ["C", "2a", 0.2831, 0.2272, 0.8161], ["C", "2a", 0.3026, 0.2896, 0.0574], ["C", "2a", 0.431, 0.0282, 0.3713], ["Cl", "2a", 0.1802, 0.8734, 0.9808], ["Cl", "2a", 0.2077, 0.6371, 0.2604]], "relaxed_in": "r²SCAN+rVV10", "starting_structure": "a measured one from the Crystallography Open Database"}, "ground_state": {"method": "r²SCAN+rVV10", "program": "dft", "energy_above_hull_meV_per_atom": 115, "band_gap_eV": 4.45, "magnetic_order": "none"}, "notes_on_the_results": {"notes": ["Spin–orbit coupling doesn't change the gap in r²SCAN on this structure, and so is taken not to change HSE06's."]}, "run_times": {"this_property": ["HSE06 single point with band energies (64 atoms, 12 k-points, bands at 6 k-points): 29 s on 16 vCPUs (AMD EPYC).", "r²SCAN single point, 2 runs (64 atoms): 10 s (20 k-points) and 24 s (72 k-points) on 16 vCPUs (AMD EPYC).", "r²SCAN single point with band energies, 3 runs (64 atoms, 20 k-points): from 11 s (bands at 10 k-points) to 32 s (bands at 68 k-points) on 16 vCPUs (AMD EPYC), summing to 58 s.", "r²SCAN+SOC single point with band energies (64 atoms, 20 k-points, with a search for the band edges over many further k-points): 2.0 min on 16 vCPUs (AMD EPYC).", "Together these used 64 vCPU-minutes.", "Of these, the runs added for a study of the band edges with spin–orbit coupling (methods run: r²SCAN, r²SCAN+SOC) used 57 vCPU-minutes.", "A calculation may also rest on runs that weren't added for it."]}}